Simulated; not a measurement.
{"formula": "Pt2CoGa", "space_group": "I4/mmm", "property": "Bader charges", "method": {"name": "r²SCAN, with Bader's analysis of the density", "program": "our DFT code", "known_error": "In our tests on over 100 crystals, our DFT code's and VASP's mean charges of an element differed by 0.01 e in the median, and by about 0.3 e at most, in perchlorates, where our DFT code's match a calculation with all the electrons."}, "notes": ["A Bader charge is not an oxidation state: in a salt it's usually smaller, and in an alloy it also counts how the atoms share the space.", "Our own script averages the atoms' charges, and gives any maximum of the density on a bond between two like atoms of a non-metal or metalloid to those atoms.", "Electrons between the atoms, as in an electride, count as an atom's unless the density has a maximum there.", "The values leave out spin–orbit coupling.", "The remaining notes are on the crystal's structure and ground state.", "r²SCAN puts the magnetic metals Cr, Fe and Co too low in energy beside many of their compounds, so one that has been made can seem unstable, most of all where that element is among its competing phases.", "r²SCAN can give a metal moments that are too large, or that the real one lacks, and can choose the wrong order."], "structure": {"cell": {"a": 3.925, "c": 7.243}, "sites": [["Pt", "4d", 0, 0.5, 0.25], ["Co", "2a", 0, 0, 0], ["Ga", "2b", 0, 0, 0.5]], "relaxed_in": "r²SCAN", "starting_structure": "a calculated one from the Alexandria database"}, "values": {"mean_charges_e": {"Pt": -0.69, "Co": 0.54, "Ga": 0.84}, "mean_basin_volumes_Å3": {"Pt": 17.6, "Co": 10.2, "Ga": 10.4}}, "ground_state": {"method": "r²SCAN", "program": "our DFT code", "energy_above_hull_meV_per_atom": 2, "magnetic_order": "ferromagnetic"}, "run_times": {"this_property": ["Our DFT code, r²SCAN single point with Bader charges (4 atoms, 3,888 k-points, spin-polarised): 87 s on 4 vCPUs (AMD EPYC)."]}}